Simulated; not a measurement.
{"formula": "CaSc2PaS6", "space_group": "R3", "property": "relaxed structure and formation energy", "method": {"name": "r²SCAN", "program": "dft", "known_error": "On compounds of Pa to Cm in our tests, with or without rVV10, it missed over 50 measured formation enthalpies by 0.07 to 0.08 eV per atom and 147 volumes by 2.2% on average. Its competing phases and elements may have used any of our builds. Put on one zero, their energies agreed within 0.13 meV per atom in nine of ten, but about one magnetic run in fifty ended in another state."}, "notes": ["A learned potential took the relaxation's first steps, and DFT finished it. No distortion of lower symmetry was looked for, except any that an order of spins or orbitals brings, so the crystal may be unstable against one.", "The values with spin–orbit coupling rest on a further run, with no atom moved and the spins started along c. All the others leave it out. With Pa to Cm we haven't tested the coupling's effect on the formation energy against measurement, and it can differ much between functionals and between programs.", "The hull is built from a list of measured and predicted phases of these elements, in the same method. Most of those were relaxed by a learned potential and then loosely by DFT, which in a few left the potential's cell as it was.", "In our tests the cohesive energies of 22 transition metals missed by 0.4 eV per atom on average, and a compound carries its elements' errors in proportion.", "In our tests the cohesive energies of Th to Cm missed by up to 1 eV per atom.", "A label such as Sc1 counts that element's sites, in the structure's order.", "Our list of phases has no other structure of this formula, so none was compared.", "Few compounds of Pa have been made, so a missing competing phase is likelier than usual.", "A partly filled 5f shell has several states in r²SCAN, and a calculation can end in one that is up to 0.1 eV per atom above the lowest, with another gap and another ranking of the magnetic orders.", "The moments on protactinium are the spins alone, without the orbital moment, which opposes the spin and is usually as large or larger. The real moments on protactinium, and their order, may be quite different, or they may vanish.", "Protactinium has no stable isotope, so this crystal is radioactive.", "With spin–orbit coupling a gap in r²SCAN is usually too narrow, so it needn't be nearer the real one than the gap without.", "r²SCAN can choose the wrong magnetic order, or give one to a crystal that really has none."], "values": {"formation_energy_eV_per_atom": -2.109, "energy_above_hull_meV_per_atom": 60, "cohesive_energy_eV_per_atom": 5.53, "band_gap_eV": 0.58, "gap_is_direct": false, "least_direct_gap_eV": 0.59, "density_g_per_cm3": 3.9, "volume_Å3_per_atom": 23.58, "magnetic_order": "ferromagnetic", "kind_of_order_is_decided_in_this_method": true, "net_moment_μB_per_formula_unit": 1.0, "formation_energy_with_spin_orbit_eV_per_atom": -2.108, "band_gap_with_spin_orbit_eV": 0.45, "dimensions_of_bonding": 3, "is_polar": true, "nearest_neighbours_Å": {"Sc–S": 2.55, "Pa–S": 2.74, "Ca–S": 2.79}, "neighbours": {"Ca": "6 S (3 at 2.79 and 3 at 2.89 Å) [CaS₆ octahedron, angles 76 to 109°]", "Sc1": "6 S (3 at 2.55 and 3 at 2.63 Å) [ScS₆ octahedron, angles 85 to 96°]", "Sc2": "6 S (3 at 2.56 and 3 at 2.64 Å) [ScS₆ octahedron, angles 83 to 97°]", "Pa": "6 S (3 at 2.74 and 3 at 2.75 Å) [PaS₆ octahedron, angles 79 to 105°]", "S1": "2 Sc at 2.56 and 2.63 Å, 1 Pa at 2.74 Å and 1 Ca at 2.89 Å", "S2": "2 Sc at 2.55 and 2.64 Å, 1 Pa at 2.75 Å and 1 Ca at 2.79 Å"}, "shortest_distances_of_other_pairs_Å": {"Sc–Pa": 3.58, "Ca–Sc": 3.65}, "lowest_mixture_of_other_formulas": [{"formula": "CaSc2S4", "space_group": "Pnma", "share_of_atoms": 0.7, "formation_energy_eV_per_atom": -2.277, "structure_is_from": "the Materials Project"}, {"formula": "PaS2", "space_group": "P-62m", "share_of_atoms": 0.3, "formation_energy_eV_per_atom": -1.915, "structure_is_by_analogy": true}], "energy_above_that_mixture_meV_per_atom": 60}, "structure": {"cell": {"a": 6.768, "c": 17.834}, "sites": [["Ca", "3a", 0, 0, 0], ["Sc", "3a", 0, 0, 0.2049], ["Sc", "3a", 0, 0, 0.7081], ["Pa", "3a", 0, 0, 0.5075], ["S", "9b", 0.0453, 0.3476, 0.7799], ["S", "9b", 0.0613, 0.7123, 0.279]], "relaxed_in": "r²SCAN", "before_relaxation": {"source": "a calculated one from the Alexandria database", "space_group": "R3", "cell": {"a": 6.752, "c": 17.967}, "sites": [["Ca", "3a", 0, 0, 0], ["Sc", "3a", 0, 0, 0.2015], ["Sc", "3a", 0, 0, 0.7038], ["Pa", "3a", 0, 0, 0.5091], ["S", "9b", 0.0368, 0.3471, 0.7783], ["S", "9b", 0.0594, 0.7112, 0.277]]}}, "notes_on_the_results": {"notes": ["Through its 6 S, Ca shares a face with 1 Sc, edges with 3 Sc, and corners with 3 Sc and 6 Pa. Through its 6 S, Sc1 shares a face with 1 Ca, edges with 3 Pa, and corners with 3 Ca and 6 Sc (Sc–S–Sc 140 to 144°). Through its 6 S, Sc2 shares a face with 1 Pa, edges with 3 Ca, and corners with 6 Sc (Sc–S–Sc 140 to 144°) and 3 Pa. Through its 6 S, Pa shares a face with 1 Sc, edges with 3 Sc, and corners with 6 Ca and 3 Sc.", "The formation energy is relative to fcc Ca, hcp Sc (ferromagnetic in r²SCAN, unlike the real metal; the moments lower that metal by about 40 meV per Sc atom), tetragonal Pa and orthorhombic S₈.", "The band gap is indirect, from a point near k = (0.29, −0.04, 1.48) to a point near k = (0.08, 0.5, 0.33). At their nearest, the two edges' k-points lie 0.24 Å⁻¹ apart. Both edges of the gap belong to the majority spin. The least direct gap within one spin lies at a point near k = (0.07, 0.53, 0.38). r²SCAN puts the filled 5f levels of protactinium too high and the empty ones too low, so the real gap may be much wider than r²SCAN's. Here k is in the reciprocal axes of the conventional cell.", "Spin–orbit coupling changes the gap by at most a third, and on average narrows the direct gaps by under a third of the least one, so the bands are taken not to be inverted by it."]}, "run_times": {"relaxation_and_ground_state": ["The learned potential PET-MAD, first guess at the structure, which DFT may not use (10 atoms): 13 s on 4 vCPUs (AMD EPYC).", "r²SCAN single point, 5 runs (10 atoms): from 13 s (98 k-points, light settings) to 32 s (128 k-points, spin-polarised, light settings) on 4 vCPUs (Intel Xeon), summing to 1.9 min.", "r²SCAN single point, 6 runs (spin-polarised): from 15 s (10 atoms, 6×6×6 k-mesh) to 49 s (20 atoms, 64 k-points, light settings) on 16 vCPUs (Intel Xeon), summing to 2.8 min.", "r²SCAN relaxation (10 atoms, 98 k-points, spin-polarised, 6 steps): 18 s on 16 vCPUs (Intel Xeon).", "r²SCAN single point with band energies, 3 runs (10 atoms, 196 k-points, spin-polarised): from 21 s (bands at 31 k-points) to 30 s (bands at 93 k-points) on 16 vCPUs (Intel Xeon), summing to 73 s.", "r²SCAN single point with band energies (10 atoms, 4×4×4 k-mesh, bands at 14 k-points, spin-polarised): 31 s on 4 vCPUs (Intel Xeon).", "r²SCAN+SOC single point with band energies, 2 runs (10 atoms, 4×4×4 k-mesh): 24 s (with a search for the band edges over many further k-points) and 30 s (bands at 14 k-points) on 16 vCPUs (Intel Xeon).", "Together these used 94 vCPU-minutes."]}}